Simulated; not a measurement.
{"formula": "ZrCuAl", "space_group": "P-62m", "property": "relaxed structure and formation energy", "method": {"name": "r²SCAN", "program": "dft", "known_error": "On alloys and other crystals with few anions or none in our tests, it missed measured formation enthalpies by 0.05 eV per atom and volumes by 1.5% on average. Its competing phases and elements may have used one too. Put on one zero, their energies agreed within 0.13 meV per atom in nine of ten, but about one magnetic run in fifty ended in another state."}, "notes": ["A learned potential took the relaxation's first steps, and DFT finished it. No distortion of lower symmetry was looked for, except any that an order of spins or orbitals brings, so the crystal may be unstable against one.", "The hull is built from a list of measured and predicted phases of these elements, in the same method. Most of those were relaxed by a learned potential and then loosely by DFT, which in a few left the potential's cell as it was.", "In our tests the cohesive energies of 22 transition metals missed by 0.4 eV per atom on average, and a compound carries its elements' errors in proportion.", "The states at the Fermi level are averaged over about 0.1 eV.", "A label such as Cu1 counts that element's sites, in the structure's order.", "The formation energy is relative to ω-Zr (lower in r²SCAN than its usual form), fcc Cu and fcc Al."], "values": {"formation_energy_eV_per_atom": -0.475, "energy_above_hull_meV_per_atom": 0, "cohesive_energy_eV_per_atom": 4.87, "band_gap_eV": 0.0, "states_at_fermi_level_per_eV_per_atom": 0.36, "unenhanced_sommerfeld_coefficient_mJ_per_K2_per_mol_of_atoms": 0.85, "density_g_per_cm3": 6.1, "volume_Å3_per_atom": 16.5, "magnetic_order": "none", "dimensions_of_bonding": 3, "is_polar": false, "nearest_neighbours_Å": {"Cu–Al": 2.53, "Zr–Cu": 2.74}, "neighbours": {"Zr": "5 Cu (1 at 2.74 and 4 at 2.80 Å), 6 Al (2 at 2.98 and 4 at 3.10 Å) and 4 Zr at 3.42 Å", "Cu1": "6 Al at 2.56 Å and 3 Zr at 2.74 Å", "Cu2": "3 Al at 2.53 Å and 6 Zr at 2.80 Å", "Al": "4 Cu (2 at 2.53 and 2 at 2.56 Å), 2 Al at 2.80 Å and 6 Zr (2 at 2.98 and 4 at 3.10 Å)"}, "shortest_distances_of_other_pairs_Å": {"Cu–Cu": 3.8}, "lowest_mixture_of_other_formulas": [{"formula": "Zr6Cu16Al7", "space_group": "Fm-3m", "share_of_atoms": 0.562, "formation_energy_eV_per_atom": -0.39, "structure_is_from": "the Materials Project"}, {"formula": "Zr4Al3", "space_group": "P6/mmm", "share_of_atoms": 0.298, "formation_energy_eV_per_atom": -0.512, "structure_is_from": "the Materials Project"}, {"formula": "Zr2CuAl3", "space_group": "R-3m", "share_of_atoms": 0.14, "formation_energy_eV_per_atom": -0.569, "structure_is_by_analogy": true}], "energy_above_that_mixture_meV_per_atom": -24}, "structure": {"cell": {"a": 6.579, "c": 3.962}, "sites": [["Zr", "3f", 0.4163, 0, 0], ["Cu", "1a", 0, 0, 0], ["Cu", "2d", "1/3", "2/3", 0.5], ["Al", "3g", 0.7541, 0, 0.5]], "relaxed_in": "r²SCAN", "before_relaxation": {"source": "a calculated one from the Alexandria database", "space_group": "P-62m", "cell": {"a": 6.619, "c": 3.982}, "sites": [["Zr", "3f", 0.4164, 0, 0], ["Cu", "1a", 0, 0, 0], ["Cu", "2d", "1/3", "2/3", 0.5], ["Al", "3g", 0.7536, 0, 0.5]]}}, "notes_on_the_results": {"notes": ["Another structure of this formula, one from the Materials Project in space group Imma, lies 18 meV per atom above the crystal.", "The relaxed crystal is itself among the listed phases, one from Alexandria.", "No lower state came from starting with parallel spins."]}, "run_times": {"relaxation_and_ground_state": ["The learned potential PET-MAD, first guess at the structure, which DFT may not use (9 atoms): 11 s on 4 vCPUs (Intel Xeon).", "r²SCAN single point, 5 runs (9 atoms): from 9 s (243 k-points, light settings) to 25 s (832 k-points) on 4 vCPUs (AMD EPYC), summing to 87 s.", "r²SCAN relaxation (9 atoms, 360 k-points, 5 steps): 27 s on 4 vCPUs (AMD EPYC).", "r²SCAN single point with band energies (9 atoms, 360 k-points, bands at 144 k-points): 33 s on 4 vCPUs (AMD EPYC).", "Together these used 11 vCPU-minutes."]}}